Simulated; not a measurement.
{"material": "amorphous N₄₀Si₃₀B₁₅H₁₅ at 2.541 g/cm³", "nominal_atomic_percent": {"B": 15.0, "H": 15.0, "N": 40.0, "Si": 30.0}, "how_its_cells_were_made": "Learned potentials (NEPs) cooled 6 melts of about 113 atoms (starting temperature 3700 to 4000 K) at 8 to 8.8 K/ps, at the stated density. Of several coolings of each, the amorphous one of lowest energy was annealed by the learned potential PET-MAD. The amorphous ones were 6 from the NEP fitted to PBEsol. VASP, in r²SCAN+rVV10 without spin, then relaxed each glass's atoms at 0 K. Springs hindered gas molecules from forming while it was hot. The density is an input. So fast a quench leaves far more dangling bonds than a real film has, and the composition may really crystallise or unmix.", "cell": "Number 2 of 6. One cell's values scatter about the glass's.", "atoms_in_the_cell": {"B": 17, "H": 17, "N": 44, "Si": 34}, "structure": {"method": "A learned potential's quench, last relaxed in r²SCAN+rVV10 by our DFT code.", "cubic_cell_side_angstrom": 10.501, "positions_angstrom": {"B": [[9.07, 8.8, 5.91], [2.36, 7.0, 8.81], [6.31, 6.76, 8.72], [8.62, 7.1, 7.75], [4.33, 8.43, 9.71], [2.68, 9.09, 7.85], [1.05, 3.77, 3.07], [0.47, 8.05, 7.49], [1.77, 5.57, 1.47], [6.64, 7.73, 0.23], [8.0, 10.0, 8.94], [7.54, 3.46, 4.24], [10.12, 5.94, 5.29], [1.05, 10.21, 2.34], [8.14, 2.75, 9.74], [8.55, 4.74, 3.76], [10.02, 1.71, 2.13]], "H": [[10.11, 3.38, 8.01], [8.28, 8.93, 9.4], [4.83, 3.48, 5.06], [2.29, 3.87, 8.54], [2.29, 6.63, 1.26], [1.12, 9.86, 10.29], [1.23, 5.0, 0.58], [2.02, 3.25, 6.84], [3.88, 8.09, 0.3], [8.41, 0.85, 5.27], [3.56, 1.97, 5.07], [5.54, 5.16, 3.0], [2.74, 6.05, 9.43], [0.7, 4.55, 9.03], [3.95, 3.34, 2.98], [4.54, 6.15, 0.81], [10.29, 6.69, 0.88]], "N": [[6.54, 2.72, 3.31], [0.96, 3.36, 4.45], [5.52, 3.74, 0.94], [6.74, 2.7, 9.22], [7.44, 4.21, 6.94], [3.3, 10.46, 7.45], [8.72, 5.76, 4.89], [6.12, 8.46, 3.84], [3.15, 9.92, 4.66], [7.69, 9.04, 5.8], [1.31, 8.87, 2.83], [10.28, 0.34, 2.49], [3.23, 8.13, 8.68], [6.97, 10.12, 7.99], [6.38, 5.35, 9.23], [5.64, 5.89, 5.39], [9.57, 7.97, 7.03], [7.17, 7.23, 7.68], [0.53, 1.43, 6.59], [5.68, 7.64, 9.63], [6.01, 1.05, 1.11], [9.09, 6.04, 8.59], [0.57, 6.73, 4.45], [2.86, 5.2, 5.43], [8.92, 5.1, 2.39], [0.31, 2.98, 2.03], [8.65, 3.96, 10.39], [7.73, 6.73, 0.47], [8.92, 7.98, 2.7], [4.09, 2.11, 9.58], [1.07, 6.97, 8.22], [4.99, 8.41, 6.29], [8.65, 2.09, 1.84], [4.66, 4.08, 7.5], [3.88, 9.83, 2.04], [9.91, 9.32, 4.85], [1.35, 9.16, 7.28], [3.53, 7.33, 3.87], [4.62, 9.96, 9.83], [5.63, 0.36, 5.63], [6.5, 8.81, 1.16], [0.2, 5.14, 6.41], [7.59, 10.46, 3.27], [1.78, 5.03, 2.78]], "Si": [[0.97, 0.77, 9.78], [4.21, 9.92, 5.94], [2.25, 6.14, 4.1], [10.45, 8.18, 3.69], [4.98, 5.04, 10.46], [1.52, 4.2, 5.86], [7.22, 5.06, 5.44], [9.25, 3.67, 1.51], [7.83, 2.64, 6.08], [0.14, 5.52, 8.09], [9.01, 6.65, 1.64], [9.64, 2.13, 7.4], [4.45, 4.66, 5.84], [6.29, 1.07, 7.13], [7.36, 8.76, 2.64], [6.58, 8.69, 7.04], [3.04, 8.88, 3.26], [5.62, 2.32, 0.02], [5.09, 7.42, 4.8], [1.41, 0.36, 7.55], [2.47, 2.35, 0.28], [0.61, 1.67, 4.87], [8.07, 5.48, 9.83], [6.7, 9.89, 4.7], [9.41, 0.32, 4.11], [4.48, 0.65, 8.62], [5.33, 3.74, 2.67], [5.2, 9.98, 0.94], [2.75, 0.73, 1.95], [3.68, 3.82, 8.95], [2.71, 1.07, 4.23], [9.16, 1.07, 9.42], [6.29, 3.99, 8.09], [7.15, 1.46, 2.37]]}}, "density": {"method": "It's an input.", "g_per_cm3": 2.54}, "pressure": {"method": "The static pressure at that density, in r²SCAN+rVV10 by our DFT code.", "known_error": "It was within 1.5 GPa of VASP's in 19 films. It depends on the quench, and isn't a prediction of a deposited film's stress.", "gpa": 1.7}, "thermal_conductivity": {"method": "Calculated by the harmonic theory of Allen and Feldman, in r²SCAN+rVV10 without spin, by our plane-wave PAW DFT code. That relaxed the cell's atoms again at its volume, to 0.003 eV/Å, and found its force constants by perturbation theory, at 500 eV and the k-point (¼, ¼, ¼). They were interpolated to 4×4×4 wavevectors, with the long-ranged forces of the Born charges. A mode's diffusivity sums its couplings to the others by the heat flux, and we gave that sum's delta function a Gaussian's standard deviation of 1.9 meV, which is four spacings of the lower half of the modes. The modes have Bose–Einstein statistics, and the structure is frozen at every temperature. Anharmonicity, the long free paths of sound waves, any electrons' heat and a film's interfaces are left out.", "known_error": "It failed its check, and can read far too low. For 17 films of silicon nitride, silicon and carbon at room temperature, it gave a median 0.7 of the measured value, and 0.4 to 1.0 for eight in ten. It told them apart no better than one constant does. Hydrogenated silicon came out at a third of the measured value, and a bulk diamond-like carbon at under a tenth. Three carbon films read 0.8 to 1.5 at room temperature, and 0.4 to 0.9 at 100 K.", "cautions": ["Some of these results are doubtful; see the notes after them."], "at_300_k_w_per_m_k": 1.01, "along_x_y_and_z_at_300_k_w_per_m_k": [1.12, 1.02, 0.902], "by_temperature_w_per_m_k": {"100 K": 0.399, "150 K": 0.621, "200 K": 0.791, "250 K": 0.917, "300 K": 1.01, "400 K": 1.14, "500 K": 1.22, "600 K": 1.27}, "notes_on_the_results": {"cautions": ["In this cell, halving or doubling the Gaussian changes the value at 100 K by 14%."]}}, "dielectric_response": {"method": "Perturbation theory in r²SCAN+rVV10 by our DFT code, on a shifted 2×2×2 mesh, with the ions' part from the harmonic modes at Γ. One soft mode can dominate that part in a cell.", "known_error": "These weren't checked against measurements, and defect levels in a quenched cell's gap can inflate them. In 16 cells the electronic constant was a median 7% above that of a method in VASP, and the static one 11%.", "electronic_dielectric_constant": 4.94, "static_dielectric_constant": 8.2, "mean_born_charges_e": {"B": 1.68, "H": -0.48, "N": -2.48, "Si": 2.62}}, "run_times": ["r²SCAN+rVV10 relaxation, perturbation theory with a field and Allen–Feldman sums in our DFT code (112 atoms): 591 s on 16 vCPUs (AMD EPYC)."]}